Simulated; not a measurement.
{"formula": "Cu2SiS3", "space_group": "Cc", "property": "piezoelectric response", "method": {"name": "r²SCAN, from the Berry phases and stresses of strained cells, the Born charges and the vibrations at Γ, at 0 K", "program": "dft", "known_error": "In our tests of r²SCAN on three crystals like wurtzite, d₃₃ was 2 to 20% from the measured one, and a soft crystal's coefficients, or those whose electrons' and atoms' parts largely cancel, can be much further off."}, "notes": ["The coefficients are the independent ones of one domain, in Voigt's notation, with x along a and y in the plane of a and b. e is for a held strain, and d for a free crystal. Both change sign in the inverted crystal.", "The remaining notes are on the crystal's structure and ground state.", "A crystal with this formula and space group has been made, but this one began from another, predicted structure, and needn't have the same arrangement of atoms.", "r²SCAN puts Cu's and Ag's filled d levels too high, so such a compound's gap is typically 0.6 to 1.1 eV too narrow, and can close."], "caution": "Some of these results are doubtful; see the notes after them.", "values": {"largest_longitudinal_e_C_per_m2": 0.17, "largest_longitudinal_d_pC_per_N": 1.4, "largest_shear_d_pC_per_N": 2.0, "size_of_hydrostatic_d_pC_per_N": 0.8, "largest_longitudinal_g_mV_m_per_N": 16.9, "largest_thickness_coupling_k2_percent": 0.2, "largest_shear_thickness_coupling_k2_percent": 0.3, "largest_clamped_film_e31f_C_per_m2": 0.11, "largest_harvesting_figure_GPa": 0.14, "e_C_per_m2": {"e11": 0.14, "e12": -0.05, "e13": -0.03, "e15": -0.05, "e24": -0.06, "e26": -0.08, "e31": -0.07, "e32": -0.02, "e33": -0.12, "e35": -0.02}, "d_pC_per_N": {"d11": 1.2, "d12": -0.6, "d13": -0.4, "d15": -0.8, "d24": -1.1, "d26": -1.6, "d31": -0.4, "d32": 0.4, "d33": -0.8, "d35": -0.8}, "elastic_constants_GPa": {"C11": 152, "C12": 60.6, "C13": 52.2, "C22": 157, "C23": 54.0, "C33": 157, "C44": 34.9, "C55": 32.8, "C66": 42.8, "C15": -12.6, "C25": 14.4, "C35": 1.1, "C46": 12.6}}, "structure": {"cell": {"a": 6.308, "b": 11.103, "c": 6.289, "beta": 71.7}, "sites": [["Cu", "4a", -0.0003, 0.0874, -0.0027], ["Cu", "4a", 0, 0.2549, 0.5], ["Si", "4a", 0.0215, 0.4152, 0.9771], ["S", "4a", 0.3716, 0.4158, 0.8803], ["S", "4a", 0.3868, 0.0757, 0.8526], ["S", "4a", 0.3821, 0.2387, 0.3797]], "relaxed_in": "r²SCAN", "starting_structure": "a calculated one from the Open Quantum Materials Database"}, "ground_state": {"method": "r²SCAN", "program": "dft", "energy_above_hull_meV_per_atom": 6, "magnetic_order": "none"}, "notes_on_the_results": {"notes": ["The longitudinal e is largest in size along (x, y, z) = (−0.95, 0.00, 0.30), at −0.17 C/m². Of that, +0.62 comes from the electrons with the atoms held, and −0.79 from the atoms' shifts, to which the vibration at 552 cm⁻¹ (63% Si and 37% S, by kinetic energy) gives −0.42.", "A plate's most nearly longitudinal thickness vibration has a coupling k² of up to 0.2%, with the plate's normal along (x, y, z) = (−0.95, 0.00, 0.32). Along it, the static permittivity with the cell held is 9.1, and the stiffness against stretching is 159 GPa. A shear thickness vibration's k² is up to 0.3%, with the normal along (x, y, z) = (0.87, 0.47, 0.15). Its motion is along (x, y, z) = (−0.49, 0.68, 0.55), with an e of 0.11 C/m² in size and a stiffness at zero field of 54.0 GPa. The static permittivity along that normal is 9.4.", "In a film that its substrate holds in the plane, the transverse coefficient e₃₁,f, which is the charge on its faces for a stretch in the plane, is up to 0.11 C/m² in size, with the film's normal along (x, y, z) = (−0.52, 0.82, 0.25). With that normal, e₃₁,f is −0.11 C/m² for a stretch along (x, y, z) = (0.86, 0.51, 0.09), against +0.02 for one across that. Of the −0.11, +0.52 comes from the electrons with the atoms held, and −0.63 from the atoms' shifts. The harvesting figure e₃₁,f²/ε is up to 0.14 GPa, with the normal along (x, y, z) = (−0.52, 0.82, 0.25), where the film's relative permittivity is 9.3.", "In size, the largest longitudinal d is 1.4 pC/N, along (x, y, z) = (−0.98, 0.00, 0.20). The largest voltage coefficient g of a plate with electrodes on its faces, which is d over the free crystal's permittivity, both along its normal, is 16.9 mV m/N, along (x, y, z) = (−0.98, 0.00, 0.21). The largest shear coefficient of any cut is 2.0 pC/N in size, with the field along (x, y, z) = (0.88, 0.43, 0.22), and the shear in a plane that contains the field. The hydrostatic coefficient, which is the polarisation that an equal pressure on all sides gives, is 0.8 pC/N in size.", "The electrons' and the atoms' parts largely cancel, so e and the figures that follow from it are rough.", "The remaining notes are on the crystal's structure and ground state.", "The crystal's relaxation moved far from the starting structure."]}, "run_times": {"this_property": ["r²SCAN DFPT Γ-point phonons, permittivity and Born charges with their ground state (12 atoms, 80 k-points, further k-points of its own for the field's response): 1.8 min on 16 vCPUs (Intel Xeon).", "r²SCAN single point with Berry-phase polarisation, 5 runs (12 atoms, 6×6×6 k-mesh): 41 to 62 s each on 4 vCPUs (Intel Xeon), summing to 4.4 min.", "r²SCAN single point with Berry-phase polarisation, 4 runs (12 atoms, 6×6×6 k-mesh): 11 to 33 s each on 16 vCPUs, summing to 98 s.", "Together these used 73 vCPU-minutes."]}}